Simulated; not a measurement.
{"formula": "K2Pb(OH)6", "space_group": "R-3", "property": "point defect", "of": {"defect": "interstitial H"}, "method": {"name": "HSE06 supercell at one k-point, with the atoms held where r²SCAN left them after a search in PBEsol, and corrected for its size", "program": "VASP 6.6.1, with our DFT code for the band gap and the permittivities, and pydefect 0.10.1 for the correction"}, "notes": ["Charges from +1 to −1 were calculated, in a supercell of 105 atoms whose images lie 11.0 Å apart. There, at one mean-value k-point, away from Γ, VASP relaxed ten defect structures with PBEsol, and then, with r²SCAN, the best at each charge that the defect held. A relaxation stops, often at its first step in the second functional, once it is predicted to gain under 4 meV more in the first or 8 meV in the second, and that gain is counted. One that runs out of steps may have up to 50 meV left. The size correction (after Kumagai and Oba) uses a static permittivity of 7.0 to 7.9 by axis.", "VASP then ran HSE06 on three of the defect's structures and on the perfect cell, with the atoms held. Those are the states that were stable in r²SCAN or might become so, and the hybrid hasn't tested any other charge. The valence-band top is the perfect cell's highest level, moved by r²SCAN's step from its k-point to the true top, and the gap of 3.8 eV is HSE06's by our DFT code. These values leave out spin–orbit coupling, which hardly changes the ground state's gap.", "Only its likeliest places were calculated, so a lower one may have been missed. Only the nearest neighbours are listed, so longer bonds may be left out.", "In such a compound of Pb, HSE06's gap may be too wide as well as too narrow, and the levels' depths err with it.", "The remaining notes are on the crystal's structure and ground state.", "The gap in r²SCAN is typically 20 to 30% too narrow, by our tests."], "caution": "Some of these results are doubtful; see the notes after them.", "values": {"host_band_gap_eV": 3.79, "stable_charges": null, "transition_levels": [{"charges": "+1/-1", "above_valence_band_eV": null, "below_conduction_band_eV": null}]}, "structure": {"cell": {"a": 6.641, "c": 12.839}, "sites": [["K", "6c", 0, 0, 0.2875], ["Pb", "3a", 0, 0, 0], ["O", "18f", 0.0293, 0.4472, 0.762], ["H", "18f", 0.0018, 0.449, 0.1953]], "relaxed_in": "r²SCAN", "starting_structure": "a calculated one from the Materials Project"}, "ground_state": {"method": "r²SCAN", "program": "our DFT code", "energy_above_hull_meV_per_atom": 0, "magnetic_order": "none"}, "notes_on_the_results": {"notes": ["As the Fermi level rises through the gap, the defect's charge seems to go from +1 to −1. (+1/−1) isn't settled: at a charge of 0, the study in r²SCAN, with self-interaction taken out, traps its electron, and the hybrid binds it less than that study does, and by under 0.6 eV if at all, on a structure from that study. Whatever that state's energy, the charges +1 and −1 cross 3.12 eV above the valence-band top and 0.68 eV below the conduction-band bottom, so the donor level is at least that deep. The charge of −1 may not be stable at all, since the state at a charge of 0 may lie lower.", "Counting from the valence-band top, the study from r²SCAN's energies, in the same gap, has (+1/0) at 2.59 eV; (0/−1) unsettled at 3.50 eV. That study's energy at a charge of 0 isn't plain r²SCAN's, whose self-interaction tends to spread a carrier. The trapped electron's energy is taken from its orbital, as calculated in the same structure without that carrier. Not all of that study's levels are settled.", "At a charge of +1, it has 1 O at 0.97 Å, and one H atom has moved 0.8 Å away from it. At a charge of −1, it has 1 O at 0.99 Å, and one O atom has moved 0.9 Å towards it.", "With self-interaction taken out, the study in r²SCAN traps an electron 1.20 eV from the conduction-band bottom, at a charge of 0. Methods can differ by half an eV or more on such a carrier, even on one structure.", "These further numbers aren't settled. A state at a charge of 0 isn't counted, since a carrier is bound less than in r²SCAN with its self-interaction taken out. If it is counted, then by HSE06's own states, at +1, 0 and −1, the metastable (+1/0) lies 0.43 eV below the conduction-band bottom."], "on_the_method": {"known_error": "This sort of defect wasn't checked systematically, but donors' levels deeper than 0.1 eV were 0.3 eV from measured ones on average, and anion vacancies' 0.5 eV."}}, "run_times": {"this_property": ["Our DFT code, r²SCAN single point (15 atoms, 4×4×4 k-mesh): 5 s on 4 vCPUs (Intel Xeon).", "Our DFT code, HSE06 single point (15 atoms, 4×4×4 k-mesh): 23 s on 16 vCPUs (Intel Xeon).", "Our DFT code, r²SCAN single point with band energies (15 atoms, 5×5×5 k-mesh, bands at 4 k-points): 9 s on 4 vCPUs (Intel Xeon).", "Our DFT code, r²SCAN DFPT Γ-point phonons, permittivity and Born charges with their ground state (15 atoms, 80 k-points, further k-points of its own for the field's response): 22 s on 16 vCPUs (AMD EPYC).", "pydefect, finite-size charge corrections, 24 runs: 1 to 4 s each on 4 vCPUs, summing to 61 s.", "Its runs, timed or not, include those on the perfect crystal, and the semilocal search for the defect's structures."]}}